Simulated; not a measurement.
{"material": "amorphous Ti₇₇Nb₁₆Ta₇ oxide", "family": "optical oxide films and glasses", "design": {"base": "Ti", "second": "Ta", "second_percent": 7, "third": "Nb", "third_percent": 16, "fourth": null, "fourth_percent": 0}, "nominal_atomic_percent": {"Nb": 5.14, "O": 67.9, "Ta": 2.25, "Ti": 24.72}, "method": "One cell of this glass, which learned potentials quenched from the melt and DFT then relaxed. One cell's values scatter about the glass's. Springs kept the hot anions from pairing. So fast a quench leaves more disorder than a real glass has, and the composition may really crystallise or unmix. VASP then calculated the cells in r²SCAN+rVV10 at one k-point, without spin. A cell counts as relaxed if no force is over 0.15 eV/Å. A learned potential proposes how the ions follow a strain or a field, and directions in which it slides are pinned. That can leave one cell's modulus a fifth too high. The moduli are Voigt's averages, an upper bound. Neighbours are counted within 1.32 times the cation's usual distance to its three nearest anions, and their means are over the cations. The mean bond length averages each kind of bond's median. The formation energy is from the elements' crystals and molecules, whose runs had their own cutoff and k-meshes, with no correction. The electrons' responses are plain r²SCAN's. The spectrum is of independent electrons on a finer mesh, with the empty bands raised by HSE06's shift. Tauc's line is fitted where α is 30,000 to 200,000 per cm, and no gap is given where it ends well below the cells' lowest transitions. The index is at 633 nm, from ε∞ in a finite field, with that spectrum's dispersion.", "check_against_measurements": {"summary": "Against measurements on dense films and bulk glasses of oxides and oxynitrides, this method's mean error, and its root-mean-square error in a change, were: density 1% low and 5% (45 cases); Young's modulus 18% low and 21% (29 cases); index 1% high and 3% (34 cases); dielectric constant κ 3% low and 37% (76 cases); Tauc gap 13% low and 23% (31 cases, and 1 with no value). Over amorphous materials of all sorts, they were 1% high and 2% for 50 bond lengths, and 1% high and 13% for 53 coordination numbers. No formation energy or thermal conductivity was compared.", "properties": {"density": {"bar": "met", "least_change_taken_as_resolved": "12%"}, "Young's modulus": {"bar": "missed, with an error in a change of 21% (23% among films), against a bar of 11% and 64% for predicting no change", "least_change_taken_as_resolved": "26%"}, "refractive index": {"bar": "missed, with an error in a change of 4.1% among films, against a bar of 3.5% and 19% for predicting no change", "least_change_taken_as_resolved": "7%"}, "dielectric constant κ": {"bar": "missed, with an error in a change of 37% (45% among films), against a bar of 15% and 90% for predicting no change", "least_change_taken_as_resolved": "57%"}, "Tauc gap": {"bar": "missed, with an error in a change of 23%, against a bar of 9% and 39% for predicting no change", "least_change_taken_as_resolved": "26%"}, "mean bond length": {"bar": "missed, with an error in a change of 2.7% among films, against a bar of 2% and 22% for predicting no change", "least_change_taken_as_resolved": "4%"}, "mean coordination number": {"bar": "missed, with an error in a change of 13% (15% among films), against a bar of 10% and 69% for predicting no change", "least_change_taken_as_resolved": "17%"}}}, "atoms_in_the_cell": {"Nb": 6, "O": 70, "Ta": 2, "Ti": 25}, "density_g_per_cm3": 4.297, "youngs_modulus_gpa": 107.312, "mean_coordination": 5.667, "mean_bond_length_angstrom": 1.961, "formation_energy_ev_per_atom": -3.173, "static_dielectric_constant": 30.051, "refractive_index": 2.339, "tauc_gap_ev": 4.065, "bulk_modulus_gpa": 85.755, "shear_modulus_gpa": 41.547, "electronic_dielectric_constant": 5.153, "hse06_gap_between_levels_at_gamma_ev": 3.899, "failures": [], "structure_from_the_learned_potential": {"cubic_cell_side_angstrom": 10.773, "positions_angstrom": {"Nb": [[0.209, 6.448, 5.206], [10.208, 9.735, 3.017], [4.873, 6.556, 3.104], [3.898, 2.874, 0.944], [8.723, 8.39, 0.422], [1.161, 4.9, 2.564]], "O": [[6.292, 7.968, 3.848], [5.917, 6.988, 8.973], [8.405, 0.661, 6.859], [9.005, 5.826, 8.419], [0.147, 8.908, 4.595], [3.339, 1.702, 2.306], [7.391, 8.185, 7.394], [6.343, 10.641, 8.03], [2.009, 7.258, 5.873], [0.475, 5.42, 7.13], [3.554, 7.97, 3.448], [4.647, 1.022, 6.076], [1.153, 2.975, 3.112], [6.723, 1.518, 10.38], [3.271, 6.782, 9.438], [8.63, 4.124, 6.223], [3.613, 4.965, 7.381], [4.61, 6.498, 5.234], [9.914, 2.033, 5.07], [6.99, 8.828, 10.743], [0.436, 10.742, 6.887], [1.563, 10.032, 2.663], [6.862, 5.579, 3.145], [0.44, 1.487, 9.137], [9.554, 8.204, 9.524], [5.455, 9.77, 1.951], [6.474, 2.299, 7.489], [10.332, 4.941, 1.795], [8.397, 3.23, 2.768], [7.274, 0.901, 2.424], [9.317, 6.734, 4.292], [1.917, 1.372, 4.993], [10.28, 7.686, 6.645], [7.089, 5.983, 5.978], [1.272, 6.622, 3.583], [1.681, 4.156, 9.296], [3.099, 8.593, 0.72], [6.204, 10.266, 4.884], [9.097, 0.328, 9.187], [7.634, 4.195, 0.514], [1.342, 8.34, 8.175], [2.598, 2.141, 7.764], [2.949, 10.51, 8.236], [2.074, 6.349, 1.39], [3.804, 5.046, 3.37], [5.146, 6.94, 1.31], [2.308, 3.901, 5.567], [8.377, 8.787, 2.506], [0.276, 2.931, 7.009], [7.223, 2.103, 5.032], [0.111, 8.181, 1.854], [2.57, 9.696, 5.694], [4.604, 9.221, 9.642], [8.506, 6.647, 0.989], [4.198, 4.55, 10.26], [8.887, 2.743, 8.469], [9.676, 10.1, 0.885], [9.155, 2.064, 0.527], [8.669, 10.513, 4.138], [3.69, 1.707, 10.302], [4.58, 8.539, 6.928], [5.312, 3.773, 5.365], [1.222, 1.372, 0.695], [6.261, 4.78, 7.962], [10.414, 0.868, 2.851], [0.713, 6.375, 9.925], [2.307, 4.036, 1.13], [5.598, 3.058, 1.555], [0.147, 4.675, 4.518], [1.597, 10.083, 10.185]], "Ta": [[6.93, 9.918, 3.202], [2.939, 0.718, 6.478]], "Ti": [[1.584, 1.134, 2.427], [7.347, 6.435, 7.807], [5.833, 8.865, 8.152], [7.533, 6.714, 4.417], [0.838, 9.065, 6.404], [8.356, 4.988, 1.846], [3.897, 4.775, 5.393], [0.759, 2.826, 4.95], [1.901, 8.157, 2.129], [3.546, 8.068, 5.453], [4.677, 5.532, 8.856], [5.07, 8.674, 0.593], [7.472, 1.227, 8.807], [7.365, 2.377, 1.125], [2.161, 0.99, 9.495], [8.649, 1.721, 3.819], [9.981, 1.204, 7.59], [9.656, 4.164, 7.633], [10.639, 7.09, 8.544], [10.221, 0.85, 10.723], [2.683, 8.892, 9.442], [6.606, 0.766, 6.156], [1.924, 3.952, 7.573], [2.284, 5.539, 10.455], [6.796, 3.727, 6.425]]}}, "structure_relaxed_by_dft": {"cubic_cell_side_angstrom": 10.774, "positions_angstrom": {"Nb": [[0.213, 6.49, 5.115], [10.239, 9.757, 3.05], [4.909, 6.466, 3.102], [3.945, 2.849, 0.869], [8.79, 8.352, 0.495], [1.295, 4.901, 2.571]], "O": [[6.121, 8.048, 3.671], [5.902, 6.995, 8.884], [8.388, 0.68, 6.887], [8.977, 5.851, 8.368], [0.08, 8.823, 4.621], [3.414, 1.662, 2.228], [7.505, 8.378, 7.718], [6.287, 10.706, 8.078], [2.029, 7.178, 5.822], [0.47, 5.348, 7.205], [3.519, 7.944, 3.454], [4.604, 0.974, 6.085], [1.289, 2.94, 3.11], [6.684, 1.614, 10.426], [3.277, 6.78, 9.417], [8.519, 4.292, 6.158], [3.529, 4.994, 7.354], [4.643, 6.473, 5.226], [9.908, 2.158, 4.984], [6.994, 8.698, 0.136], [0.385, 10.709, 6.938], [1.587, 9.987, 2.751], [6.822, 5.661, 3.152], [0.368, 1.481, 9.23], [9.618, 8.154, 9.631], [5.4, 9.896, 1.916], [6.39, 2.308, 7.496], [10.442, 4.823, 1.837], [8.335, 3.271, 2.831], [7.254, 0.949, 2.42], [9.42, 6.47, 4.053], [1.865, 1.221, 4.931], [10.277, 7.6, 6.626], [7.346, 6.676, 5.797], [1.242, 6.707, 3.471], [1.778, 4.049, 9.33], [3.08, 8.596, 0.731], [6.248, 10.265, 4.884], [9.019, 0.373, 9.284], [7.706, 4.249, 0.569], [1.322, 8.276, 8.168], [2.481, 2.039, 7.788], [2.927, 10.446, 8.245], [2.065, 6.341, 1.321], [3.601, 5.08, 3.43], [5.034, 6.909, 1.326], [2.412, 3.637, 5.67], [8.349, 8.625, 2.796], [0.198, 2.894, 7.017], [7.193, 2.066, 5.075], [0.069, 8.283, 1.782], [2.526, 9.622, 5.757], [4.604, 9.214, 9.691], [8.629, 6.643, 1.15], [4.287, 4.529, 10.158], [8.812, 2.776, 8.422], [9.437, 10.149, 1.041], [9.172, 2.118, 0.605], [8.684, 10.571, 4.082], [3.681, 1.657, 10.244], [4.671, 8.551, 6.863], [5.316, 3.816, 5.248], [1.253, 1.286, 0.715], [6.231, 4.951, 7.624], [10.487, 0.877, 2.832], [0.729, 6.244, 9.876], [2.433, 4.026, 1.119], [5.602, 3.162, 1.592], [0.458, 4.687, 4.553], [1.522, 10.021, 10.162]], "Ta": [[6.891, 9.941, 3.177], [2.882, 0.667, 6.484]], "Ti": [[1.669, 1.088, 2.468], [7.394, 6.58, 7.649], [5.799, 8.882, 8.2], [7.669, 7.022, 4.103], [0.822, 9.032, 6.449], [8.471, 4.971, 1.928], [3.861, 4.752, 5.406], [0.833, 2.777, 4.909], [1.904, 8.138, 2.123], [3.567, 8.023, 5.391], [4.684, 5.566, 8.756], [5.069, 8.687, 0.645], [7.414, 1.274, 8.855], [7.325, 2.452, 1.179], [2.119, 0.959, 9.505], [8.607, 1.74, 3.855], [9.947, 1.19, 7.694], [9.59, 4.185, 7.555], [10.638, 7.005, 8.549], [10.188, 0.862, 0.081], [2.667, 8.868, 9.456], [6.555, 0.717, 6.234], [1.859, 3.918, 7.584], [2.346, 5.49, 10.422], [6.764, 3.641, 6.349]]}}, "run_times": ["melt and quench on the learned potential PET-MAD-S 1.6 (with VASP's single points, to correct its pressure), 6 runs (96 to 103 atoms): 6,161 to 8,961 s each on 4 vCPUs (AMD EPYC).", "r²SCAN+rVV10 relaxation in VASP, 6 runs (96 to 103 atoms): 863 to 6,653 s each on 16 vCPUs (AMD EPYC, Intel Xeon).", "r²SCAN response to a field in VASP, 4 runs (96 to 103 atoms): 1,338 to 2,291 s each on 16 vCPUs (AMD EPYC, Intel Xeon).", "r²SCAN+rVV10 force constants in VASP, 4 runs (96 to 103 atoms): 656 to 1,496 s each on 16 vCPUs (AMD EPYC, Intel Xeon).", "r²SCAN+rVV10 elastic constants in VASP, 6 runs (96 to 103 atoms): 1,145 to 3,691 s each on 16 vCPUs (AMD EPYC, Intel Xeon).", "HSE06 levels in VASP, 4 runs (96 to 103 atoms): 210 to 560 s each on 16 vCPUs (AMD EPYC).", "r²SCAN optical spectrum in VASP, 4 runs (96 to 103 atoms): 704 to 944 s each on 16 vCPUs (AMD EPYC, Intel Xeon)."]}